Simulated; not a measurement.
{"formula": "CsRe3O6F10", "space_group": "P-1", "property": "Bader charges", "method": {"name": "r²SCAN, with Bader's analysis of the density", "program": "our DFT code", "known_error": "In our tests on over 100 crystals, our DFT code's and VASP's mean charges of an element differed by 0.01 e in the median, and by about 0.3 e at most, in perchlorates, where our DFT code's match a calculation with all the electrons."}, "notes": ["Sites are numbered by element in the order of the structure's list, and are given only where an element's atoms differ by 0.05 e or more.", "A Bader charge is not an oxidation state: in a salt it's usually smaller, and in an alloy it also counts how the atoms share the space.", "Our own script averages the atoms' charges, and gives any maximum of the density on a bond between two like atoms of a non-metal or metalloid to those atoms.", "The values leave out spin–orbit coupling.", "The remaining notes are on the crystal's structure and ground state.", "The gap of a halide in r²SCAN is typically 25 to 35% too narrow, by our tests.", "With spin–orbit coupling a gap in r²SCAN is usually too narrow, so it needn't be nearer the real one than the gap without."], "caution": "The crystal's structure or ground state is in some doubt; see the notes after the results.", "values": {"mean_charges_e": {"Cs": 0.97, "Re": 3.22, "O": -0.7, "F": -0.64}, "charges_of_unlike_sites_e": {"O1": -0.71, "O2": -0.7, "O3": -0.67, "O4": -0.73, "O5": -0.68, "O6": -0.73, "F1": -0.6, "F2": -0.59, "F3": -0.59, "F4": -0.67, "F5": -0.74, "F6": -0.67, "F7": -0.73, "F8": -0.62, "F9": -0.59, "F10": -0.6}, "mean_basin_volumes_Å3": {"Cs": 35.8, "Re": 9.0, "O": 17.5, "F": 15.1}}, "structure": {"cell": {"a": 7.232, "b": 9.898, "c": 10.39, "alpha": 114.92, "beta": 90.87, "gamma": 93.17}, "sites": [["Cs", "2i", 0.1884, 0.2106, 0.1201], ["Re", "2i", 0.2389, 0.4777, 0.6703], ["Re", "2i", 0.2605, 0.7216, 0.1175], ["Re", "2i", 0.2821, 0.8699, 0.6384], ["O", "2i", 0.2255, 0.4113, 0.4924], ["O", "2i", 0.2664, 0.8322, 0.2919], ["O", "2i", 0.2955, 0.3294, 0.6969], ["O", "2i", 0.3133, 0.5544, 0.1108], ["O", "2i", 0.355, 0.0186, 0.6111], ["O", "2i", 0.3843, 0.7276, 0.5108], ["F", "2i", -0.006, 0.3265, 0.9093], ["F", "2i", 0.013, 0.5348, 0.3023], ["F", "2i", 0.0517, 0.8301, 0.5449], ["F", "2i", 0.1358, 0.9668, 0.8023], ["F", "2i", 0.1693, 0.6865, 0.6914], ["F", "2i", 0.1957, 0.8701, 0.0525], ["F", "2i", 0.239, 0.6017, 0.8871], ["F", "2i", 0.4582, 0.8912, 0.7804], ["F", "2i", 0.4739, 0.5722, 0.6994], ["F", "2i", 0.5023, 0.2284, 0.9226]], "relaxed_in": "r²SCAN", "starting_structure": "a measured one from the Crystallography Open Database"}, "ground_state": {"method": "r²SCAN", "program": "our DFT code", "energy_above_hull_meV_per_atom": 0, "magnetic_order": "none"}, "notes_on_the_results": {"notes": ["The basins leave out 5% of the cell, where the density is under 0.001 electrons per bohr³.", "The remaining notes are on the crystal's structure and ground state.", "The ground state's band edges weren't searched for again with spin–orbit coupling, so its gap with that may be too wide."]}, "run_times": {"this_property": ["Our DFT code, r²SCAN single point with Bader charges (40 atoms, 60 k-points): 46 s on 16 vCPUs (AMD EPYC)."]}}